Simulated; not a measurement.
{"formula": "Bi2Cu2ZrO4S2", "space_group": "I4/mmm", "property": "spin–orbit splittings at the band edges", "method": {"name": "r²SCAN with spin–orbit coupling", "program": "dft", "known_error": "In our tests on 11 semiconductors with no atom heavier than tellurium, r²SCAN's split-off energies were typically 5% under the measured ones (in Carrier and Wei, arXiv:cond-mat/0403409), while its gaps are usually too narrow, and its spin splittings have had only one test against measurement (Sakano et al., arXiv:1205.3005)."}, "notes": ["The bands, and so the gap, were made self-consistent with spin–orbit coupling, with no atom moved.", "The crystal has an inversion, which with time reversal keeps every level twofold, so no band's spins are split.", "Coordinates of k are in the reciprocal axes of the conventional cell.", "The remaining notes are on the crystal's structure and ground state.", "r²SCAN binds monovalent Cu in oxides too weakly against divalent Cu and the metal, by about 0.1 eV for each Cu atom in our test against measurement. So it makes Cu₂O unstable against CuO and Cu, though the real one is stable.", "The ground state's two gaps alone don't show whether spin–orbit coupling has inverted the bands.", "r²SCAN puts Cu's and Ag's filled d levels too high, so such a compound's gap is typically 0.8 to 1.5 eV too narrow, and can close.", "With spin–orbit coupling a gap in r²SCAN is usually too narrow, unless the bands are inverted, so it needn't be nearer the real one than the gap without."], "caution": "Some of these results are doubtful; see the notes after them.", "structure": {"cell": {"a": 3.74, "c": 22.87}, "sites": [["Bi", "4e", 0, 0, 0.3878], ["Cu", "4d", 0, 0.5, 0.25], ["Zr", "2a", 0, 0, 0], ["O", "8g", 0, 0.5, 0.0546], ["S", "4e", 0, 0, 0.1852]], "relaxed_in": "r²SCAN", "starting_structure": "a calculated one from the Alexandria database"}, "values": {"r²SCAN_gap_without_the_coupling_eV": 0.68, "r²SCAN_gap_with_the_coupling_eV": 0.39, "valence_top_at": "near k = (0.17, 0.17, 1)", "conduction_bottom_at": "Γ", "valence_spin_splitting_meV": 0, "valence_spin_splitting_coefficient_α_eV_Å": 0, "conduction_spin_splitting_meV": 0, "conduction_spin_splitting_coefficient_α_eV_Å": 0}, "ground_state": {"method": "r²SCAN", "program": "dft", "energy_above_hull_meV_per_atom": 40, "magnetic_order": "none"}, "notes_on_the_results": {"notes": ["In so narrow a gap the coupling may have inverted the bands, which this calculation doesn't check.", "Without the coupling, neither edge is a threefold level that lies clear of the other bands, so no split-off energy is given."]}, "run_times": {"this_property": ["r²SCAN+SOC single point with band energies (11 atoms, 100 k-points, with a search for the band edges over many further k-points): 14 s on 16 vCPUs (AMD EPYC)."]}}